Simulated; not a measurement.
{"title": "A matched pair for the selective deposition of Mo: MoF₆, with no inhibitor, on Mo(110) and on nitrided HfO₂", "precursor": "MoF₆ [molybdenum hexafluoride]", "co-reactant": "H₂ [hydrogen]", "series": ["Selective deposition: each precursor, with no inhibitor, on two surfaces. The first is bare Mo(110), and the second is aminated monoclinic HfO₂(001), with 3.8 bridging NH₂ and 3.8 bridging OH per nm²", "Selective deposition: MoF₆ [molybdenum hexafluoride], with no inhibitor, on two surfaces. The first is bare Mo(110), and the second is each member in turn"], "method": "Plane-wave PAW DFT, on periodic slabs. Learned potentials quenched any glass and proposed the poses and paths, and r²SCAN+rVV10 refined the lowest, so it gives the structures, bond lengths and charges. The other functionals' energies are single points on those structures, with hybrids only where the slab has a gap. A lower pose or path may exist, and only a few sorts of first reaction were searched.", "known_errors": "Such calculations failed our test of whether they predict a measured selectivity. A kinetic rule, which we fixed beforehand, turned their energies into a call of growth on one surface, on the other, or with no selectivity. It was right for 22 of 50 published cases (44%), where always saying “no selectivity” is right for 25. Of the 25 selective cases it got 6 and had 3 backwards, and it called 9 of the other 25 selective. Where all the functionals agreed it was right for 19 of 38. On 24 further cases it got 11, as does that same guess. This tests the slabs, the energies and that rule together, and says nothing of any one energy's accuracy. The simpler comparisons of rates that are given here weren't tested themselves, and neither they nor the methods' agreement should be read as a forecast of whether or where a film grows. Each surface is one small, ideal patch, which is taken to stay as it is. A rate is that of the most reactive site that was found, however scarce, so a face with few such sites can seem as reactive as one with many. Steps, grain boundaries, dirt, later reactions, the precursor's decomposition in the gas and the growth of nuclei are left out, so a ratio of first steps' rates isn't a film's selectivity. This method's transition states missed our check against measurements: r²SCAN+rVV10 put 18 of 19, mostly of small molecules on silicon and metals, lower against the gas than experiments do, and was off by 0.38 eV on average (76% of their mean size, or 3.7 decades in a rate at 250 °C), and rev-vdW-DF2 by 0.30 eV (59%). A second check judged r²SCAN+rVV10's mean errors by pass marks that we fixed beforehand. Its measurements are mostly of small molecules, and its desorptions mostly of weakly bound ones, near 200 K. The 55 free-energy barriers to desorption from metals were 22% off, mostly too high, which passes, but is no better than guessing one value for all (rev-vdW-DF2 was 30% off, mostly too low, and misses). Without Au and Ag r²SCAN+rVV10's error is 32%, which would miss. The 31 on bare oxides and graphite were 18% off, which passes (rev-vdW-DF2 was 29% off, and misses). The 20 prefactors of desorption were 1.5 decades off, mostly too high, which only just passes, but is no better than guessing one value for all. The 16 free-energy barriers to a first reaction on metals were 26% off, mostly too low, which misses (rev-vdW-DF2 was 26% off, mostly too low, and misses). The 14 free-energy barriers to a layer's decomposition on metals were 51% off, mostly too high, which misses, and is no better than guessing one value for all (rev-vdW-DF2 was 50% off, and misses). The worst was four times too high, in a perfect layer that left its fragments no free site, and 3 more layers gave no value. The 10 chances that a precursor reacts at a collision were 4.2 decades off, too high in 8, which misses, and is no better than guessing one value for all (rev-vdW-DF2 was 4.0 decades off, too high in 8, and misses). About half of those references are our estimates from the dose that saturates a face, whereas the calculation is for its best site. The 12 chances that H₂ or CH₄ reacts at a collision with a metal were 1.6 decades off, too high in 12, which passes (rev-vdW-DF2 was 1.0 decades off, too high in 10, and passes). The 43 full layers' densities were 27% off, which misses. On metals the outcome was right for 42 of 43 molecules that react on heating, and 18 of 27 that leave whole, which misses. Another 5 of its slowest cases hadn't ended. No rate was checked for a precursor of Mo, Ru or Hf, on a native oxide, or for any precursor on a layer. The nitrided HfO₂ slab isn't in its lowest form. The values here count from the slab as it was prepared, unless they say otherwise. We didn't test whether a state has taken a lower form.", "definitions": "Energies are electronic ones, in eV, with no zero-point term. A binding energy, a top and a reaction energy count from the surface and the molecule apart, and are negative where they lie lower. A reaction's top is its highest saddle, or what stands in for one, and its products may lie higher still. Its barrier is that top above the whole molecule's bound state, as it's given. No barrier was searched between that state and the gas or a path's start, so the desorption barrier is taken as the binding's size. A reaction's values are those of the site where its path was followed, and its product may lie lower at another. A table of the fastest reaction's rates takes each method's own fastest at each temperature. A star marks what is bound to the surface, and ·H a molecule or ligand that has taken up a hydrogen.", "rates": {"about": "Rates are by transition-state theory, from each named method's energies on r²SCAN+rVV10's structures, with a value for each temperature. The spread is the range of the methods' logarithms. rev-vdW-DF2 and optB88-vdW are close kin, so their agreement shows little. Gases are ideal, with their translation, rigid rotation, symmetry number and spin. Calculated vibrations are r²SCAN+rVV10's harmonic ones, of the whole molecule and of the surface's light atoms that it engages. A small imaginary one counts as real, and any under 50 cm⁻¹ is raised to that. Estimated vibrations come from a rule of ours, which turns a gas's rigid motions into soft vibrations and is fitted to calculated ones, so their prefactors are only typical ones. On 919 calculated states, most of them outside that fit, it misses the free energy's thermal part by 12% on average (about 13-fold in a rate at 280 °C), and by far more with bulky ligands, so it's shifted to match a like calculated state where there is one. Every site is taken to cover 0.2 nm², to match the calculated one, to ignore its neighbours and to trap each molecule that strikes it while it's empty. Desorption follows from that by detailed balance. “At once” marks a constant over kT/h, about 10¹³ s⁻¹, where this theory fails and no spread is given. A reaction's rate is how fast an unreacted site is converted for good, if that were its only reaction. A product can fall back until its by-product leaves, or until a further step uses it up, which is assumed to take a second. Only the time that a site spends unreacted is counted, so a rate can exceed that step's. A reaction with no barrier, whose product lies below the bound molecule, is taken straight from the gas, with no wait as that molecule, so its rate is an upper limit. An H atom that splits off an arriving molecule on a metal is assumed not to return. The rate includes the wait for a molecule, so it can't exceed the collisions, and methods that all reach that limit may still differ on the barrier. Tunnelling, other conformers and a weakly bound molecule's free gliding are left out, so the spread isn't the whole error. These are single steps on an ideal face, and not rates of growth.", "celsius": [250, 400, 550], "pressures_Pa": {"precursor": 10, "co-reactant": 100}}, "surfaces": {"Mo(110)": {"is": "bare Mo(110)", "work_function_eV": {"r²SCAN+rVV10": 4.74}}, "nitrided HfO₂": {"is": "aminated monoclinic HfO₂(001), with 3.8 bridging NH₂ and 3.8 bridging OH per nm²", "slab's_band_edges_from_the_vacuum_eV": {"r²SCAN+rVV10": {"highest_filled": -6.02, "lowest_empty": -1.75}, "HSE06-D3(BJ)": {"highest_filled": -6.7, "lowest_empty": -1.33}}}}, "precursor_on_the_clean_surfaces": {"Mo(110)": {"cell": "1.12 nm², 64 atoms before the gas, 3×3 k-points and 570 eV", "whole_molecule": {"held_by": "4 bonds between its F and the face's Mo and 2 bonds between its Mo and the face's Mo", "shortest_distances_Å": {"its F to the face's Mo": 2.07, "its Mo to the face's Mo": 3.21}, "its_most_stretched_bond": "Mo–F, by 13%", "bader_charge_of_the_bound_molecule_e": -1.64, "binding_energy_eV": {"r²SCAN+rVV10": -3.39, "rev-vdW-DF2": -2.59, "optB88-vdW": -2.79, "spread": "0.80 eV (24%)"}, "vibrations": "calculated", "desorption": {"log10_prefactor_per_second_at_400_C": 15.7, "log10_rate_constant_per_second": {"r²SCAN+rVV10": [-15.9, -8.8, -4.3], "rev-vdW-DF2": [-8.1, -2.8, 0.6], "optB88-vdW": [-10.0, -4.3, -0.7], "spread": [7.8, 6.0, 4.9]}}}, "fastest_reaction_by_r²SCAN+rVV10_at_400_C": {"equation": "MoF₆ → MoF₄* + F* + F*", "doubts": ["Some of these results are doubtful; see the notes after them."], "sort": "a reaction in which its Mo–F bond parts", "bader_charge_of_the_gas's_atoms_at_its_end_e": -3.02, "reaction_energy_eV": {"r²SCAN+rVV10": -6.16, "rev-vdW-DF2": -5.26, "optB88-vdW": -5.4, "spread": "0.90 eV (15%)"}, "vibrations": "calculated", "notes_on_the_results": {"doubts": ["No barrier was found on the path to its product, so its rate is an upper limit.", "Its reaction energy is that of a lower form of the product, to which no way was calculated."]}}, "log10_rate_of_the_fastest_reaction_per_site_per_second": {"r²SCAN+rVV10": [4.2, 4.1, 4.1], "rev-vdW-DF2": [4.2, 4.1, 4.1], "optB88-vdW": [4.2, 4.1, 4.1], "spread": [0.0, 0.0, 0.0]}, "other_reactions": [{"equation": "MoF₆ → MoF₄* + F* + F*, in which further bonds part too", "doubts": ["Some of these results are doubtful; see the notes after them."], "r²SCAN+rVV10": {"top_eV": -3.38, "reaction_energy_eV": -6.08}, "notes_on_the_results": {"doubts": ["Bonds other than its own changed too, and the energies include that.", "Its reaction energy is that of a lower form of the product, to which no way was calculated."]}}]}, "nitrided HfO₂": {"cell": "1.06 nm², 128 atoms before the gas, 1×1 k-points and 570 eV", "doubts": ["Some of these results are doubtful; see the notes after them."], "whole_molecule": {"held_by": "1 bond between its Mo and the face's O, 2 bonds between its F and the face's Hf and 5 hydrogen bonds between its F and the face's H", "shortest_distances_Å": {"its Mo to the face's O": 1.85, "its F to the face's Hf": 2.15, "its F to the face's H": 1.75}, "its_most_stretched_bond": "Mo–F, by 16%", "bader_charge_of_the_bound_molecule_e": -0.57, "binding_energy_eV": {"r²SCAN+rVV10": -1.52, "rev-vdW-DF2": -0.95, "optB88-vdW": -1.16, "HSE06-D3(BJ)": -1.35, "ωB97M-V": -1.51, "spread": "0.57 eV (38%)"}, "vibrations": "calculated", "desorption": {"log10_prefactor_per_second_at_400_C": 17.5, "log10_rate_constant_per_second": {"r²SCAN+rVV10": [4.3, 7.2, 9.1], "rev-vdW-DF2": [9.8, 11.6, 12.6], "optB88-vdW": [7.8, 10.0, 11.3], "HSE06-D3(BJ)": [6.0, 8.6, 10.2], "ωB97M-V": [4.4, 7.3, 9.2], "spread": [5.5, 4.4, 3.5]}}}, "fastest_reaction_by_r²SCAN+rVV10_at_400_C": {"equation": "MoF₆ → MoF₅* + F*", "doubts": ["Some of these results are doubtful; see the notes after them."], "sort": "scission of its Mo–F bond", "lengths_at_its_top_Å": {"Mo–F, parting": 2.03, "Mo–O, forming": 1.82, "F–Hf, forming": 2.5}, "bader_charge_of_the_gas's_atoms_at_its_end_e": -0.84, "barrier_eV": {"r²SCAN+rVV10": 0.27, "rev-vdW-DF2": 0.28, "optB88-vdW": 0.27, "HSE06-D3(BJ)": 0.26, "spread": "0.02 eV (7%)"}, "top_eV": {"r²SCAN+rVV10": -1.25, "rev-vdW-DF2": -0.67, "optB88-vdW": -0.89, "HSE06-D3(BJ)": -1.08, "spread": "0.58 eV (46%)"}, "reaction_energy_eV": {"r²SCAN+rVV10": -2.62, "rev-vdW-DF2": -1.99, "optB88-vdW": -2.24, "HSE06-D3(BJ)": -2.42, "spread": "0.63 eV (24%)"}, "vibrations": "calculated", "log10_prefactor_per_second_at_400_C": 12.8, "notes_on_the_results": {"doubts": ["Its reaction energy is that of a lower form of the product, to which no way was calculated."]}}, "log10_rate_of_the_fastest_reaction_per_site_per_second": {"r²SCAN+rVV10": [4.2, 4.1, 3.0], "rev-vdW-DF2": [3.9, 0.6, 0.5], "optB88-vdW": [4.2, 2.4, 1.7], "HSE06-D3(BJ)": [4.2, 3.6, 2.1], "spread": [0.3, 3.5, 2.5]}, "other_reactions": [{"equation": "O–H* + MoF₆ → O–MoF₅* + HF", "r²SCAN+rVV10": {"top_eV": -0.65, "reaction_energy_with_the_by_product_in_the_gas_eV": -0.18, "the_same_with_the_product_settled_to_a_lower_form_which_the_rates_do_not_use_eV": -0.7}, "notes_on_the_results": {"doubts": ["A path with a saddle 0.12 eV lower was passed over, for its poorer product or its other stages."]}}], "notes_on_the_results": {"doubts": ["One of the face's protons moved to, or well towards, another atom under the bound molecule. The binding includes that, and no barrier to it was searched for."]}}}, "co_reactant_on_the_clean_surface": {"Mo(110)": {"cell": "1.12 nm², 64 atoms before the gas, 3×3 k-points and 510 eV", "whole_molecule": {"held_by": "2 bonds between its H and the face's Mo", "shortest_distances_Å": {"its H to the face's Mo": 1.88}, "its_most_stretched_bond": "H–H, by 17%", "bader_charge_of_the_bound_molecule_e": -0.17, "binding_energy_eV": {"r²SCAN+rVV10": -0.5, "rev-vdW-DF2": -0.4, "optB88-vdW": -0.35, "spread": "0.15 eV (30%)"}, "vibrations": "calculated", "desorption": {"log10_prefactor_per_second_at_400_C": 14.4, "log10_rate_constant_per_second": {"r²SCAN+rVV10": [10.2, 11.2, 11.7], "rev-vdW-DF2": [11.1, 11.9, 12.3], "optB88-vdW": [11.6, 12.3, 12.6], "spread": [1.4, 1.1, 0.9]}}}, "fastest_reaction_by_r²SCAN+rVV10_at_400_C": {"equation": "H₂ → H* + H*", "doubts": ["Some of these results are doubtful; see the notes after them."], "sort": "scission of its H–H bond", "lengths_at_its_top_Å": {"H–H, parting": 1.06}, "bader_charge_of_the_gas's_atoms_at_its_end_e": -0.98, "barrier_eV": {"r²SCAN+rVV10": 0.05, "rev-vdW-DF2": 0.07, "optB88-vdW": 0.08, "spread": "0.03 eV"}, "top_eV": {"r²SCAN+rVV10": -0.45, "rev-vdW-DF2": -0.34, "optB88-vdW": -0.27, "spread": "0.18 eV (40%)"}, "reaction_energy_eV": {"r²SCAN+rVV10": -1.62, "rev-vdW-DF2": -1.41, "optB88-vdW": -1.33, "spread": "0.29 eV (18%)"}, "vibrations": "calculated", "log10_prefactor_per_second_at_400_C": 13.0, "notes_on_the_results": {"doubts": ["By r²SCAN+rVV10 at 400 °C its H could return within a second, so its rate holds only if that H is carried off."]}}, "log10_rate_of_the_fastest_reaction_per_site_per_second": {"r²SCAN+rVV10": [6.2, 6.2, 6.1], "rev-vdW-DF2": [6.2, 6.1, 6.0], "optB88-vdW": [6.2, 6.0, 5.9], "spread": [0.0, 0.2, 0.2]}}}, "comparison": {"about": "These are calculated steps on ideal slabs, and no forecast of whether or where a film grows, even where the methods agree. A rule that we built on such steps called 22 of 50 published cases of selective deposition rightly (44%), where always saying “no selectivity” gets 25. What follows comes from the same states as the rates above. The precursor's uptake is how often an empty site gains it for at least a second. Where the bound molecule stays that long, every collision is assumed to count, less any that a calculated saddle before that state turns back. Otherwise it's the collisions times the chance of its likeliest reaction that leaves its central atom there. It has a range where a product can fall back or carry that atom off, or where the whole molecule, if it ignored its neighbours, would fill most sites but leaves within a second, as the further step that uses that state up takes a second or no time. Where r²SCAN+rVV10 has a by-product leave within that second, its calculated exit is the further step, and gives no range.", "log10_of_the_precursor's_uptake_on_Mo(110)_over_that_on_nitrided HfO₂": {"r²SCAN+rVV10": [0.0, 0.0, "0.0 to 1.1"], "rev-vdW-DF2": [0.3, "0.9 to 3.5", "1.6 to 3.6"], "optB88-vdW": [0.0, "0.1 to 1.7", "0.4 to 2.4"], "spread": [0.3, 3.5, 2.5]}, "at_400_C": "By r²SCAN+rVV10, on Mo(110) the precursor binds by 3.4 eV and stays, and is assumed to be taken up at every collision, which is an upper limit, as any barrier on its way in is left out. On nitrided HfO₂ the precursor is taken up by reacting (MoF₆ → MoF₅* + F*), at about 10^4 s⁻¹. Its calculated uptake is within tenfold on the two by r²SCAN+rVV10, but left undecided between the two by rev-vdW-DF2 and optB88-vdW. It's over 1 s⁻¹ on both by all 3 methods."}, "run_times": {"about": "Measured hours of all the calculations that this pair draws on, most of which other records share. A card is a GPU.", "programs": ["dft", "dft", "PET-MAD-S 1.6.0", "simple-dftd3 1.7"], "r²SCAN+rVV10": {"core_hours": 1167.61}, "rev-vdW-DF2": {"core_hours": 46.45}, "optB88-vdW": {"core_hours": 59.59}, "HSE06-D3(BJ)": {"core_hours": 53.19}, "ωB97M-V": {"core_hours": 46.36}, "searches, and other runs": {"core_hours": 151.17, "card_hours": 0.15}}}